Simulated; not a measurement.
{"formula": "ScSbO4", "space_group": "P2_1/c", "property": "refractive index and optical absorption", "method": {"name": "r²SCAN by independent particles, moved to HSE06's gap, without excitons, local fields, phonons or spin–orbit coupling", "program": "dft", "known_error": "In our tests on 54 crystals with direct gaps over 1.2 eV, it missed the refractive index measured below the gap by 3% on average, while Abbe numbers were about a quarter too high, and absorption near the edge was often only half the measured."}, "notes": ["If p, d or f levels of Sb form a band edge, spin–orbit coupling mixes them, which can brighten a weak or forbidden transition, though not one that parity forbids, and can shrink the spread between polarisations.", "The remaining notes are on the crystal's structure and ground state.", "The gap in r²SCAN is typically 20 to 30% too narrow, by our tests."], "values": {"refractive_index_at_long_wavelengths": 1.96, "electronic_permittivity": 3.83, "refractive_index_at_589_nm": 1.99, "refractive_index_at_589_nm_by_polarisation": {"at 32° from c": 1.96, "along b": 1.97, "at 54° from a": 2.06}, "birefringence_at_long_wavelengths": 0.101, "birefringence_at_589_nm": 0.104, "abbe_number": 38, "onset_of_direct_absorption_at_1_per_μm_eV": 4.7, "onset_above_band_gap_eV": 0.61, "onset_of_direct_absorption_at_10_per_μm_eV": 5.55, "direct_absorption_at_589_nm_per_μm": 0, "efficiency_of_an_ideal_solar_cell_0.5_μm_thick_by_direct_absorption_percent": 0.0}, "structure": {"cell": {"a": 5.707, "b": 4.729, "c": 5.656, "beta": 111.65}, "sites": [["Sc", "2a", 0, 0, 0], ["Sb", "2d", 0.5, 0, 0.5], ["O", "4e", 0.1703, 0.18, 0.3637], ["O", "4e", 0.3566, 0.7119, 0.6685]], "relaxed_in": "r²SCAN", "starting_structure": "a calculated one from the Open Quantum Materials Database"}, "ground_state": {"method": "r²SCAN", "program": "dft", "energy_above_hull_meV_per_atom": 0, "magnetic_order": "none"}, "notes_on_the_results": {"notes": ["Every transition is moved up by 1.09 eV, which makes the least direct gap 4.09 eV, as in HSE06. That is also its band gap.", "The transition across r²SCAN's least direct gap, at Γ, is forbidden or nearly so: its Kane energy 2|p|²/m is under 0.01 eV. The first transition at that point whose mean Kane energy is 1 eV or more lies 0.62 eV higher.", "Direct absorption that is under 1 per μm, but can still matter in a thick piece, begins at the least direct gap of 4.09 eV.", "Some polarisation reaches 1 per μm at 4.50 eV, and at 5.26 eV all of them do, a spread of 0.75 eV. The first polarisation lies at 31° from c and the last at 55° from a, 87° apart.", "Up to 11 eV, the mean ε₂, smoothed by 0.1 eV, has a peak of 5.0 at 7.4 eV.", "The onsets share the error of HSE06's gap. In our tests on crystals other than halides to which it gave 4 to 6 eV, HSE06 missed 14 measured band gaps by 0.4 eV on average, nearly always too narrow, and 28 edges of absorption by as much, either way."]}, "run_times": {"this_property": ["HSE06 single point (12 atoms, 64 k-points): 18 s on 16 vCPUs (Intel Xeon).", "r²SCAN single point with independent-particle optics (12 atoms, 120 k-points, 60-point k-mesh for the optics, 93 bands, k·p interpolation between the k-points): 47 s on 4 vCPUs (AMD EPYC).", "r²SCAN single point with independent-particle optics (12 atoms, 120 k-points, 1 k-point for the optics, 29 empty bands): 17 s on 4 vCPUs (AMD EPYC).", "Together these used 9.1 vCPU-minutes."]}}